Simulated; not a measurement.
{"formula": "CaLaFe2O6", "space_group": "P2_1/m", "property": "Bader charges", "method": {"name": "r²SCAN+U (U = 2.5 eV on Fe), with Bader's analysis of the density", "program": "our DFT code", "known_error": "In our tests on over 100 crystals, our DFT code's and VASP's mean charges of an element differed by 0.01 e in the median, and by about 0.3 e at most, in perchlorates, where our DFT code's match a calculation with all the electrons."}, "notes": ["Sites are numbered by element in the order of the structure's list, and are given only where an element's atoms differ by 0.05 e or more.", "A range is over the atoms of one site, which the magnetic order or its distortion makes unlike.", "A Bader charge is not an oxidation state: in a salt it's usually smaller, and in an alloy it also counts how the atoms share the space.", "Our own script averages the atoms' charges, and gives any maximum of the density on a bond between two like atoms of a non-metal or metalloid to those atoms.", "Electrons between the atoms, as in an electride, count as an atom's unless the density has a maximum there.", "The remaining notes are on the crystal's structure and ground state.", "r²SCAN+U can choose the wrong magnetic order, or give one to a crystal that really has none."], "caution": "The crystal's structure or ground state is in some doubt; see the notes after the results.", "values": {"mean_charges_e": {"Ca": 1.62, "La": 2.16, "Fe": 1.93, "O": -1.27}, "charges_of_unlike_sites_e": {"Fe1": 1.91, "Fe2": {"from": 1.91, "to": 1.97}, "O1": -1.23, "O2": -1.29, "O3": {"from": -1.33, "to": -1.22}, "O4": {"from": -1.33, "to": -1.23}}, "mean_basin_volumes_Å3": {"Ca": 11.8, "La": 16.8, "Fe": 7.0, "O": 12.1}}, "structure": {"cell": {"a": 5.468, "b": 7.714, "c": 5.47, "beta": 90.18}, "sites": [["Ca", "2e", 0.0114, 0.25, 0.467], ["La", "2e", 0.4972, 0.25, 0.9742], ["Fe", "2a", 0, 0, 0], ["Fe", "2d", 0.5, 0, 0.5], ["O", "2e", 0.5767, 0.25, 0.4962], ["O", "2e", 0.938, 0.25, 0.0274], ["O", "4f", 0.2268, 0.0448, 0.7169], ["O", "4f", 0.2863, 0.0288, 0.2187]], "relaxed_in": "r²SCAN+U (U = 2.5 eV on Fe)", "starting_structure": "a calculated one from the Open Quantum Materials Database"}, "ground_state": {"method": "r²SCAN+U", "program": "our DFT code", "energy_above_hull_meV_per_atom": 8, "magnetic_order": "ferrimagnetic"}, "notes_on_the_results": {"notes": ["The remaining notes are on the crystal's structure and ground state.", "In its magnetic order, a distortion strains the crystal by up to 0.3% and shifts atoms by up to 0.07 Å, which is averaged out in the structure that is given.", "The crystal comes out as a metal with its U, which suits insulators: a U favours moments, and an order of charges or orbitals that would open a gap can be missed."]}, "run_times": {"this_property": ["Our DFT code, r²SCAN+U single point with Bader charges (20 atoms, 392 k-points, spin-polarised): 2.1 min on 16 vCPUs (AMD EPYC)."]}}